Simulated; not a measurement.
{"formula": "Rb2K2HgBi2", "space_group": "R-3m", "property": "refractive index and optical absorption", "method": {"name": "r²SCAN with spin–orbit coupling, by independent particles, with the shift that would give HSE06's gap without the coupling, and without excitons, local fields or phonons", "program": "dft", "known_error": "In our tests it missed 15 measured gaps of compounds of Tl, Pb or Bi by 0.4 eV on average, mostly too low, and eight refractive indices were 4% too high."}, "notes": ["Each transition is smeared by 0.1 eV, which limits how well an onset is placed.", "The remaining notes are on the crystal's structure and ground state.", "The ground state's two gaps alone don't show whether spin–orbit coupling has inverted the bands.", "Without spin–orbit coupling, the gap in r²SCAN+rVV10 of a compound of Pb, Bi or Po can be far wider than the real one, as it is in PbTe and Bi₂Te₃.", "With spin–orbit coupling a gap in r²SCAN+rVV10 is usually too narrow, unless the bands are inverted, so it needn't be nearer the real one than the gap without."], "structure": {"cell": {"a": 6.185, "c": 30.037}, "sites": [["Rb", "6c", 0, 0, 0.3806], ["K", "6c", 0, 0, 0.2085], ["Hg", "3a", 0, 0, 0], ["Bi", "6c", 0, 0, 0.0914]], "relaxed_in": "r²SCAN+rVV10", "starting_structure": "a calculated one from the Open Quantum Materials Database"}, "values": {"refractive_index_at_long_wavelengths": 2.63, "electronic_permittivity": 6.92, "refractive_index_at_589_nm": 3.22, "refractive_index_at_589_nm_by_polarisation": {"across c": 2.5, "along c": 4.32}, "birefringence_at_long_wavelengths": 0.863, "birefringence_at_589_nm": 1.823, "abbe_number": null, "onset_of_direct_absorption_at_1_per_μm_eV": 1.13, "onset_above_band_gap_eV": 0.53, "onset_of_direct_absorption_at_10_per_μm_eV": 1.6, "direct_absorption_at_589_nm_per_μm": 12, "efficiency_of_an_ideal_solar_cell_0.5_μm_thick_by_direct_absorption_percent": 13.9}, "ground_state": {"method": "r²SCAN+rVV10", "program": "dft", "energy_above_hull_meV_per_atom": 5, "magnetic_order": "none"}, "notes_on_the_results": {"notes": ["Every transition is moved up by 0.16 eV, which without the coupling would make the least direct gap 1.03 eV, as in HSE06. The coupling narrows r²SCAN's least direct gap by 0.42 eV, to 0.45 eV, which the shift makes 0.61 eV. It narrows r²SCAN's band gap by 0.33 eV, and the same change turns the 0.93 eV in HSE06 into 0.60 eV.", "Direct absorption that is under 1 per μm, but can still matter in a thick piece, begins at the least direct gap of 0.61 eV.", "Some polarisation reaches 1 per μm at 1.11 eV, and at 1.21 eV all of them do, a spread of 0.11 eV. By axis, it is first reached at 1.11 eV across c and 1.21 eV along c.", "Up to 8 eV, the mean ε₂, smoothed by 0.1 eV, has peaks of 11 at 2.5 eV, 8.6 at 3.0 eV and 2.9 at 5.9 eV.", "Light of 589 nm lies above the direct gap, so the index there is the real part of a complex one, which we haven't tested and which can change fast with the wavelength. The mean index doesn't rise from 656 nm to 486, where it is 2.98 and 2.72, so it has no Abbe number.", "Sunlight (AM1.5G) offers 62.2 mA/cm² above the band gap of 0.60 eV, of which a film 500 nm thick on a mirror, with no reflection at its front, absorbs 46.4. With only the radiative loss of a perfect absorber with that gap, a film's efficiency would be 13.9%.", "Without the coupling, by the same functional and shift, absorption would reach 1 per μm at 1.49 eV, which is 0.56 eV above its band gap of 0.93 eV; the spread between polarisations would be 0.18 eV; at 589 nm the absorption would be 16 per μm and the index 3.86; a film's efficiency would be 19.0%."]}, "run_times": {"this_property": ["r²SCAN single point, 2 runs (7 atoms): 7 s (32 k-points) and 19 s (108 k-points) on 4 vCPUs (Intel Xeon).", "r²SCAN single point with band energies, 2 runs (7 atoms, 64 k-points): 12 s (bands at 21 k-points) and 17 s (bands at 48 k-points) on 4 vCPUs (Intel Xeon).", "HSE06 single point with band energies (7 atoms, 49 k-points, bands at 4 k-points): 21 s on 16 vCPUs (AMD EPYC).", "r²SCAN+SOC single point with band energies (7 atoms, 49 k-points, with a search for the band edges over many further k-points): 12 s on 16 vCPUs (AMD EPYC).", "r²SCAN+SOC ground state and band symmetries (7 atoms, 4×4×4 k-mesh): 31 s on 16 vCPUs (AMD EPYC).", "r²SCAN+SOC single point with independent-particle optics (7 atoms, 108 k-points, 2,916-point k-mesh for the optics, 196 bands): 3.7 min on 16 vCPUs (AMD EPYC).", "r²SCAN single point with independent-particle optics (7 atoms, 108 k-points, 2,916-point k-mesh for the optics, 98 bands): 47 s on 16 vCPUs (Intel Xeon).", "r²SCAN single point with independent-particle optics (7 atoms, 108 k-points, 98 bands, k·p interpolation between the k-points): 46 s on 4 vCPUs (AMD EPYC).", "Together these used 95 vCPU-minutes."]}}